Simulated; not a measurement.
{"formula": "Y4MgZn3", "space_group": "Pmmm", "property": "surface energy and work function", "of": {"face": "(0 0 1)", "terminations": ["YMg, with Zn at 2.47 Å beneath it as cut", "Zn, with Y at 0.21 Å beneath it as cut"]}, "method": {"name": "r²SCAN on a slab", "program": "dft", "known_error": "In our r²SCAN tests, work functions were 0.2 eV too low on average and up to 0.7 (37 faces of 16 crystals), and five elements' mean surface energies within 21% of measurement; compounds' are untested."}, "notes": ["The surface stress is rough: in our test on one face of a metal, it went from 0.8 to 1.9 N/m with the mesh and the thickness.", "The cut breaks 10.8 Y–Mg (3.24 Å) and 10.8 Y–Zn (3.07 Å) bonds per nm², for the two new faces together.", "The slab's two sides differ, so its energy and stress are their means, and any pair of numbers is in the order of the terminations.", "The slab is bare and stoichiometric. A learned potential (PET-OMat) chose its cut and starting positions, from which r²SCAN relaxed it, with its middle held. A reconstruction may have been missed, and no other thickness was tried."], "structure": {"cell": {"a": 3.631, "b": 5.124, "c": 10.224}, "sites": [["Y", "1a", 0, 0, 0], ["Y", "1c", 0, 0, 0.5], ["Y", "2r", 0, 0.5, 0.2627], ["Mg", "1f", 0.5, 0.5, 0], ["Zn", "1h", 0.5, 0.5, 0.5], ["Zn", "2s", 0.5, 0, 0.2418]], "relaxed_in": "r²SCAN", "starting_structure": "a calculated one from the Alexandria database", "slab": {"atoms": 16, "thickness_A": 20.4, "surface_cell": {"a": 3.63, "b": 5.12, "gamma": 90.0}}}, "values": {"mean_surface_energy_J_per_m2": 1.08, "work_function_eV": [4.0, 3.56], "mean_tensile_surface_stress_averaged_over_directions_N_per_m": 1.0, "outer_atoms_move_out_from_slab_middle_A": [{"Y": -0.31, "Mg": 0.43}, {"Zn": -0.28}]}, "ground_state": {"method": "r²SCAN", "program": "dft", "energy_above_hull_meV_per_atom": 16, "magnetic_order": "none"}, "notes_on_the_results": {"notes": ["Another cut of this face gives 1.15 J/m², as the mean of its two sides."]}, "run_times": {"this_property": ["The learned potential PET-OMat, first guess at the structure, which DFT may not use (8 atoms): 7 s on 4 vCPUs (AMD EPYC).", "The learned potential PET-OMat, screening and relaxations of candidate slabs, 3 runs (at most 112 atoms): from 34 s (1 face) to 2.8 min (12 faces) on 16 vCPUs (AMD EPYC), summing to 4.5 min.", "r²SCAN relaxation in a fixed cell, 5 runs (cell with vacuum): from 36 s (16 atoms, 80 k-points, 4 steps) to 82 s (24 atoms, 40 k-points, 4 steps) on 16 vCPUs (Intel Xeon), summing to 5.4 min.", "r²SCAN single point, 8 runs: from 15 s (8 atoms, 1,170 k-points) to 74 s (24 atoms, 90 k-points, cell with vacuum) on 16 vCPUs (Intel Xeon), summing to 5.3 min.", "Together these used 4.1 vCPU-hours.", "These runs were for 5 cuts of its faces together."]}}